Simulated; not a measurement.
{"title": "GeH₃SiH₃(g) → GeH₂SiH₃* + H*, at an adatom and the nearest rest atom (bare Si and bare Si) on Si(111)-2×2 with adatoms", "sort": "dissociative adsorption", "process": "epitaxy on Si from the vapour, or its doping, pretreatment or contamination", "equation": "GeH₃SiH₃(g) → GeH₂SiH₃* + H*", "surface": "Si(111)-2×2 with adatoms: one adatom over a second-layer atom (the T4 site) and one rest atom in each 2×2 unit, as a model of the clean face's larger reconstruction. It is clean. The site is an adatom and the nearest rest atom (Si and Si), which are bare. In the equation, * marks a group on the surface.", "molecules": ["germylsilane"], "series": [{"series": "dissociative adsorption, as the reaction changes (crystal: Si; face: (111)-2×2 with adatoms; cover of the other sites: none; at an adatom and the nearest rest atom (bare Si and bare Si))", "what_changes": "the reaction", "here": "GeH₃SiH₃(g) → GeH₂SiH₃* + H*"}, {"series": "dissociative adsorption, as the face changes (reaction: GeH₃SiH₃(g) → GeH₂SiH₃* + H*; crystal: Si; cover of the other sites: none)", "what_changes": "the face", "here": "(111)-2×2 with adatoms, at an adatom and the nearest rest atom (bare Si and bare Si)"}, {"series": "dissociative adsorption, as the crystal changes (reaction: GeH₃SiH₃(g) → GeH₂SiH₃* + H*; face: (111)-2×2 with adatoms; cover of the other sites: none; site: an adatom and the nearest rest atom)", "what_changes": "the crystal", "here": "Si, at an adatom and the nearest rest atom (bare Si and bare Si)"}], "method": {"slab": "The slab has 8 atomic layers, and was built at the bulk's r²SCAN+rVV10 lattice constants. Its lowest two layers are held, as is the underside's ending of H. The top's reconstruction and cover were chosen, and weren't tested against others. For this record DFT relaxed all but the 36 held atoms of the slab's 111 (Si₉₉H₁₂), in a periodic cell of 13.31 by 13.31 Å at 60° (1.54 nm²) that is 30 Å high.", "dft": "Plane-wave PAW DFT in our DFT code, with a cutoff of 510 eV (around which the plane waves fade out), a 2×2 mesh of k-points shifted from Γ by 0.5 and 0.5 of a step, Gaussian smearing of 0.02 eV and a dipole correction. Each gas is one molecule in a box, at the same cutoff. Structures were converged on r²SCAN+rVV10's own forces, to 0.03 eV/Å unless a doubt says otherwise, by our optimiser, in which a learned potential only chooses the next point. Each energy is then a single point with a search for lower electronic states, magnetic ones included. The values in HSE06-D3(BJ), rev-vdW-DF2 and RPBE are such single points on r²SCAN+rVV10's structures, and not those methods' own minima or saddles. RPBE has no dispersion term, so can put a state that dispersion binds, as it does a large adsorbed molecule, far too high.", "search": "Paths were searched with the potential PET-MAD (PET-MAD-S 1.6, learned from r²SCAN without spin), with D3(BJ) added. From 4 choices of reacting atoms it relaxed 110 poses with the bonds half made, tried to climb from 16 of them to saddles, and drove the bonds from 10 other starts, and found 13 paths, repeats included. The choices were of these sorts: GeH₂SiH₃ goes to the Si adatom and H to the Si rest atom; GeH₂SiH₃ goes to the Si rest atom and H to the Si adatom. 3 of the lowest paths were then tried in DFT. The record gives one that runs downhill from the gas if there is one, and otherwise the lowest, preferring those without side reactions. Each saddle has a negative curvature in DFT, and was followed down on both sides. A lower path, or another reaction altogether, may exist. Any barrier between the gas and the path's start wasn't searched for in DFT.", "zero_point_terms": "They are harmonic, from the vibrations of 17 atoms at and around the reacting bonds, with all the others held. Each is for r²SCAN+rVV10's own states, and needn't suit a method whose value is between others.", "warnings": "The optimiser's points go through the program's interface for dynamics, which can warn of a trajectory's energy whenever the search jumps to an unrelated structure. A real change of electronic state at a given structure shows against its single point, and is then listed as a doubt."}, "known_errors": ["This sort of step missed our check against measurements. Against 3 measured activation energies of hydrides' and HCl's sticking on Si(001) and Ge(001), with zero-point terms added and the lowest of our mechanisms for each, r²SCAN+rVV10 was off by 0.33 eV on average (98% of their mean size), and too low in each. On the same structures the error was 0.26 eV (77%) in HSE06-D3(BJ), 0.21 eV (62%) in rev-vdW-DF2, 0.19 eV (57%) in RPBE. An apparent activation energy of sticking is only a rough measure of the saddle's energy from the gas.", "In 94 random steps of this kind, a second search with two to four times the tries found a path more than 0.1 eV lower, or one with no barrier, in 6, where barriers averaged 1.0 eV. Six slower ones hadn't ended, and neither search can find a mechanism that wasn't among its routes.", "On our structures, mostly of non-metals, VASP's single points repeated 133 of r²SCAN+rVV10's barriers to 0.008 eV on average (1% of their mean size), and 159 reaction energies to 0.012 eV (1%). A finer k-mesh moved such values by under 0.01 eV on average (under 1%), and by 0.17 eV at most.", "Energies are electronic ones, extrapolated to no smearing, with no zero-point, thermal or entropy terms and no spin–orbit coupling. They hold for this slab and coverage, and the slab's size wasn't varied for this case."], "reacting_bonds": {"site_and_mechanism": "GeH₂SiH₃ goes to the Si adatom and H to the Si rest atom", "bonds_to_form": ["Ge112–Si110", "H117–Si3"], "bonds_to_break": ["Ge112–H117"]}, "outcome": "One saddle was found on the path.", "values": [{"quantity": "barrier", "definition": "The energy of the saddle less that of the path's start.", "eV": {"r²SCAN+rVV10": 0.33, "HSE06-D3(BJ)": 0.41, "rev-vdW-DF2": 0.31, "RPBE": 0.39}, "agreement": "The slab's 3 methods with dispersion span 0.10 eV, or 30% of r²SCAN+rVV10's value.", "zero_point_term_to_add_eV": {"r²SCAN+rVV10": -0.13}}, {"quantity": "saddle's energy from the gas", "definition": "The energy of the saddle less that of the reactants apart. It's negative where the saddle lies below the gas's level.", "eV": {"r²SCAN+rVV10": -0.02, "HSE06-D3(BJ)": -0.13, "rev-vdW-DF2": -0.08, "RPBE": 0.56}, "agreement": "The slab's 3 methods with dispersion agree on the sign, and span 0.11 eV.", "zero_point_term_to_add_eV": {"r²SCAN+rVV10": -0.12}}, {"quantity": "reverse barrier", "definition": "The energy of the saddle less that of the path's end.", "eV": {"r²SCAN+rVV10": 2.11, "HSE06-D3(BJ)": 2.24, "rev-vdW-DF2": 1.86, "RPBE": 2.06}, "agreement": "The slab's 3 methods with dispersion span 0.38 eV, or 18% of r²SCAN+rVV10's value.", "zero_point_term_to_add_eV": {"r²SCAN+rVV10": -0.18}}, {"quantity": "largest rise", "definition": "Each method's own largest rise from one state to a later one, between the reactants and the products, among the states that it calculated. In r²SCAN+rVV10 it's from the path's start to the saddle.", "eV": {"r²SCAN+rVV10": 0.33, "HSE06-D3(BJ)": 0.41, "rev-vdW-DF2": 0.31, "RPBE": 0.56}, "agreement": "The slab's 3 methods with dispersion span 0.10 eV, or 30% of r²SCAN+rVV10's value.", "zero_point_term_to_add_eV": {"r²SCAN+rVV10": -0.13}}, {"quantity": "adsorption energy", "definition": "The energy of the path's start less that of the reactants apart. It's negative where the gas binds, before it reacts. Only places near the reacting sites were searched.", "eV": {"r²SCAN+rVV10": -0.35, "HSE06-D3(BJ)": -0.54, "rev-vdW-DF2": -0.38, "RPBE": 0.17}, "agreement": "The slab's 3 methods with dispersion agree on the sign, and span 0.19 eV, or 54% of r²SCAN+rVV10's value. RPBE, without dispersion, has the opposite sign to r²SCAN+rVV10.", "zero_point_term_to_add_eV": {"r²SCAN+rVV10": 0.01}}, {"quantity": "reaction energy", "definition": "The energy of the path's end less that of the reactants apart. It's negative where the step releases energy. The product is the minimum in which this path ends, and may not be the lowest.", "eV": {"r²SCAN+rVV10": -2.13, "HSE06-D3(BJ)": -2.37, "rev-vdW-DF2": -1.94, "RPBE": -1.5}, "agreement": "The slab's 3 methods with dispersion agree on the sign, and span 0.43 eV, or 20% of r²SCAN+rVV10's value. RPBE, without dispersion, has the same sign as r²SCAN+rVV10.", "zero_point_term_to_add_eV": {"r²SCAN+rVV10": 0.05}}, {"quantity": "reaction energy to the lowest product found", "definition": "The same equation's energy, to the lowest product of a separate search over sites and conformers, which a learned potential proposed and DFT relaxed. No path to that product was calculated. This case's series take this value. Its route or site, before it relaxed: GeH₂SiH₃ goes to the Si rest atom and H to the Si adatom. In it Si3 is bonded to Si14, Si15, Si17 and Ge112; Si110 is bonded to H117, Si2, Si6, Si4 and Si16; Ge112 is bonded to H118, H119, Si113 and Si3; H117 is bonded to Si110. It's the lower of the two in r²SCAN+rVV10, but in RPBE the product of the plain reaction energy lies lower.", "eV": {"r²SCAN+rVV10": -2.24, "HSE06-D3(BJ)": -2.53, "rev-vdW-DF2": -2.04, "RPBE": -1.42}, "agreement": "The slab's 3 methods with dispersion agree on the sign, and span 0.49 eV, or 22% of r²SCAN+rVV10's value. RPBE, without dispersion, has the same sign as r²SCAN+rVV10."}], "rate_constants": {"about": "log₁₀ of rates in s⁻¹ over one saddle at one site, by harmonic transition-state theory. Each takes its method's energies, and r²SCAN+rVV10's quantum vibrations of the atoms that the zero-point terms cover, with those under 50 cm⁻¹ raised to that. The spread is that of the methods with dispersion. It isn't the whole error, since tunnelling, other paths, anharmonic motion and the other atoms' entropy are left out. None is given where a barrier is too low for the theory, or from a molecule that the method binds by under 3kT. They haven't been checked against measurements, and aren't rates of growth or etching.", "tables": [{"of": "From the gas over the saddle. It's for a free site and an ideal gas at 1 Torr, and holds while adsorbed molecules mostly desorb again. None is given where they would mostly fill the site.", "rates": [{"celsius": 400, "log10_per_second": {"r²SCAN+rVV10": 2.6, "HSE06-D3(BJ)": 3.5, "rev-vdW-DF2": 3.0, "RPBE": -1.7}, "spread_in_decades": 0.9}, {"celsius": 600, "log10_per_second": {"r²SCAN+rVV10": 2.6, "HSE06-D3(BJ)": 3.3, "rev-vdW-DF2": 2.9, "RPBE": -0.8}, "spread_in_decades": 0.7}, {"celsius": 800, "log10_per_second": {"r²SCAN+rVV10": 2.6, "HSE06-D3(BJ)": 3.2, "rev-vdW-DF2": 2.9, "RPBE": -0.1}, "spread_in_decades": 0.6}, {"celsius": 1000, "log10_per_second": {"r²SCAN+rVV10": 2.7, "HSE06-D3(BJ)": 3.2, "rev-vdW-DF2": 2.9, "RPBE": 0.4}, "spread_in_decades": 0.5}]}, {"of": "From the path's start over the saddle. The molecule can desorb instead, so this doesn't rank gases by how readily they react.", "rates": [{"celsius": 400, "log10_per_second": {"r²SCAN+rVV10": 10.5, "HSE06-D3(BJ)": 9.9, "rev-vdW-DF2": 10.7, "RPBE": null}, "spread_in_decades": 0.8}, {"celsius": 600, "log10_per_second": {"r²SCAN+rVV10": 10.9, "HSE06-D3(BJ)": 10.4, "rev-vdW-DF2": 11.0, "RPBE": null}, "spread_in_decades": 0.6}, {"celsius": 800, "log10_per_second": {"r²SCAN+rVV10": 11.1, "HSE06-D3(BJ)": 10.8, "rev-vdW-DF2": 11.2, "RPBE": null}, "spread_in_decades": 0.4}, {"celsius": 1000, "log10_per_second": {"r²SCAN+rVV10": 11.3, "HSE06-D3(BJ)": 11.0, "rev-vdW-DF2": 11.4, "RPBE": null}, "spread_in_decades": 0.4}]}, {"of": "Backwards from the path's end over the saddle.", "rates": [{"celsius": 400, "log10_per_second": {"r²SCAN+rVV10": -0.9, "HSE06-D3(BJ)": -1.9, "rev-vdW-DF2": 0.9, "RPBE": -0.5}, "spread_in_decades": 2.8}, {"celsius": 600, "log10_per_second": {"r²SCAN+rVV10": 2.5, "HSE06-D3(BJ)": 1.8, "rev-vdW-DF2": 3.9, "RPBE": 2.8}, "spread_in_decades": 2.1}, {"celsius": 800, "log10_per_second": {"r²SCAN+rVV10": 4.7, "HSE06-D3(BJ)": 4.1, "rev-vdW-DF2": 5.8, "RPBE": 4.9}, "spread_in_decades": 1.7}, {"celsius": 1000, "log10_per_second": {"r²SCAN+rVV10": 6.2, "HSE06-D3(BJ)": 5.7, "rev-vdW-DF2": 7.1, "RPBE": 6.4}, "spread_in_decades": 1.4}]}]}, "notes": ["HSE06-D3(BJ)'s values are less sure, since the program warned of the saddle (dispersion reference change)."], "states": {"about": "All of these are r²SCAN+rVV10's, unless a key names another method. An atom's number is its place in the cell, and a bonded neighbour is any atom within about 1.3 times the sum of the covalent radii, which at a saddle can be a mere contact. Energies count from the surface before the step, with any arriving gas far away. An imaginary wavenumber is from DFT's curvature along a direction that the optimiser's model gave, so its size is a lower limit. Stiff vibrations are the harmonic ones above 1300 cm⁻¹, of the atoms around the reacting bonds alone. Bader's charges are left out where their basins were doubtful, and on a slab with covalent bonds between like atoms, where their signs can mislead. Löwdin's are on another scale, and are too positive by the electrons that their orbitals miss, as their mean shows. A slab's gap and edges are those of the whole thin slab at its k-points, surface states and underside included, so they aren't the material's own. Those points omit Γ, so they can overstate even the slab's gap, and serve only to compare states. Where a molecule has no bound empty level, its LUMO is a state of its box. The dipole is the whole cell's, and is positive where its positive end is on top.", "in_order": [{"state": "the surface before the step", "is": "a minimum", "bonded_neighbours_Å": {"Si3": "Si15 2.35, Si17 2.35, Si14 2.35", "Si110": "Si16 2.40, Si2 2.46, Si4 2.47, Si6 2.47"}, "loewdin_charges_e": {"Si3": -0.18, "Si110": 0.15, "mean of all atoms": 0.04}, "gap_eV": {"r²SCAN+rVV10": 0.8, "HSE06-D3(BJ)": 1.12}, "band_edges_from_the_vacuum_eV": {"r²SCAN+rVV10": {"highest_filled": -5.12, "lowest_empty": -4.32}, "HSE06-D3(BJ)": {"highest_filled": -5.25, "lowest_empty": -4.12}}, "dipole_e_Å": -0.23}, {"state": "the arriving gas", "is": "a molecule of GeSiH₆", "lengths_Å": {"Ge112–H117": 1.52}, "stiff_vibrations_per_cm": [2136, 2145, 2146, 2218, 2227, 2227], "bonded_neighbours_Å": {"Ge112": "H117 1.52, H118 1.52, H119 1.52, Si113 2.36", "H117": "Ge112 1.52"}, "loewdin_charges_e": {"Ge112": 0.24, "H117": -0.03, "mean of all atoms": 0.05}, "homo_lumo_gap_eV": {"r²SCAN+rVV10": 7.11, "HSE06-D3(BJ)": 7.27}}, {"state": "the path's start", "is": "a minimum", "energy_eV": -0.35, "lengths_Å": {"Ge112–Si110": 4.02, "H117–Si3": 3.37, "Ge112–H117": 1.53}, "stiff_vibrations_per_cm": [2115, 2127, 2137, 2185, 2214, 2223], "bonded_neighbours_Å": {"Si3": "Si15 2.35, Si17 2.35, Si14 2.36", "Si110": "Si16 2.41, Si2 2.46, Si4 2.47, Si6 2.47", "Ge112": "H117 1.53, H118 1.53, H119 1.53, Si113 2.37", "H117": "Ge112 1.53"}, "loewdin_charges_e": {"Si3": -0.18, "Si110": 0.14, "Ge112": 0.23, "H117": -0.03, "mean of all atoms": 0.04}, "gap_eV": {"r²SCAN+rVV10": 0.79, "HSE06-D3(BJ)": 1.11}, "dipole_e_Å": -0.16}, {"state": "the saddle", "is": "a saddle", "energy_eV": -0.02, "lengths_Å": {"Ge112–Si110": 3.18, "H117–Si3": 1.82, "Ge112–H117": 1.75}, "angles_deg": {"H117–Ge112–Si110": 92, "Ge112–H117–Si3": 163}, "imaginary_wavenumber_per_cm": 374, "stiff_vibrations_per_cm": [2005, 2183, 2200, 2209], "bonded_neighbours_Å": {"Si3": "H117 1.82, Si15 2.33, Si14 2.33, Si17 2.33", "Si110": "H119 1.83, Si2 2.44, Si6 2.46, Si4 2.52, Si16 2.53", "Ge112": "H118 1.55, H119 1.67, H117 1.75, Si113 2.40", "H117": "Ge112 1.75, Si3 1.82"}, "loewdin_charges_e": {"Si3": -0.02, "Si110": 0.19, "Ge112": 0.18, "H117": -0.03, "mean of all atoms": 0.04}, "gap_eV": {"r²SCAN+rVV10": 0.48, "HSE06-D3(BJ)": 0.71}, "dipole_e_Å": -0.11, "other_bonds_since_the_reactants": "Si110–H119 formed"}, {"state": "the path's end", "is": "a minimum", "energy_eV": -2.13, "lengths_Å": {"Ge112–Si110": 2.39, "H117–Si3": 1.49, "Ge112–H117": 4.76}, "stiff_vibrations_per_cm": [2103, 2117, 2151, 2192, 2201, 2214], "bonded_neighbours_Å": {"Si3": "H117 1.49, Si15 2.34, Si17 2.34, Si14 2.34", "Si110": "Ge112 2.39, Si2 2.46, Si4 2.47, Si6 2.47, Si16 2.68", "Ge112": "H119 1.53, H118 1.53, Si113 2.37, Si110 2.39", "H117": "Si3 1.49"}, "loewdin_charges_e": {"Si3": 0.16, "Si110": 0.12, "Ge112": 0.13, "H117": -0.05, "mean of all atoms": 0.04}, "gap_eV": {"r²SCAN+rVV10": 0.72, "HSE06-D3(BJ)": 1.04}, "dipole_e_Å": -0.07}]}, "structures": {"about": "Positions in Å of the reacting groups and the atoms that hold them, with the vacuum along +z. The slab is periodic in its plane, so two bonded atoms may be printed a cell apart. The minima and saddles are r²SCAN+rVV10's.", "the path's start": "Si2 8.93 0.10 17.57; Si3 5.55 1.92 18.17; Si4 12.10 1.92 17.57; Si6 8.93 3.75 17.57; Si14 6.59 0.13 17.06; Si15 3.47 1.92 17.06; Si16 9.98 1.93 16.44; Si17 6.58 3.72 17.06; Si110 9.99 1.92 18.85; Ge112 7.98 0.15 21.85; Si113 7.77 -2.05 21.01; H114 8.08 -2.05 19.56; H115 8.71 -2.98 21.69; H116 6.38 -2.55 21.19; H117 7.14 1.12 21.04; H118 7.54 0.20 23.31; H119 9.44 0.60 21.78", "the saddle": "Si2 8.95 0.14 17.60; Si3 5.53 1.91 17.89; Si4 12.07 1.92 17.61; Si6 8.96 3.71 17.62; Si14 6.63 0.05 17.01; Si15 3.36 1.92 17.03; Si16 9.98 1.93 16.44; Si17 6.63 3.79 17.04; Si110 9.94 1.91 18.97; Ge112 7.42 1.38 20.82; Si113 7.54 -0.98 21.24; H114 8.19 -1.66 20.09; H115 8.28 -1.32 22.48; H116 6.15 -1.49 21.36; H117 6.32 1.79 19.52; H118 7.01 2.05 22.16; H119 8.98 1.86 20.52", "the path's end": "Si2 9.01 0.17 17.62; Si3 5.55 1.92 17.77; Si4 12.00 1.92 17.64; Si6 9.01 3.66 17.65; Si14 6.68 0.02 17.03; Si15 3.34 1.92 17.01; Si16 9.99 1.92 16.39; Si17 6.68 3.82 17.03; Si110 9.99 1.90 19.07; Ge112 9.75 1.49 21.42; Si113 8.35 -0.42 21.43; H114 9.02 -1.51 20.67; H115 8.02 -0.91 22.80; H116 7.08 -0.07 20.73; H117 5.53 1.92 19.26; H118 9.11 2.67 22.14; H119 11.10 1.20 22.08"}, "run_times": ["relaxations with the learned potential PET-MAD and D3(BJ) (111 atoms): 31 s on 8 vCPUs (AMD EPYC).", "search for the step's paths with the learned potential PET-MAD and D3(BJ) (119 atoms): 2,231 s on 16 vCPUs (AMD EPYC).", "r²SCAN+rVV10 relaxation in our DFT code, with the learned potential PET-MAD choosing the steps, 7 runs (111 to 119 atoms): 46 to 475 s each on 16 vCPUs (AMD EPYC, Intel Xeon).", "r²SCAN+rVV10 single point in our DFT code, with a search for lower electronic states, 10 runs (111 to 119 atoms): 126 to 559 s each on 16 vCPUs (AMD EPYC, AMD EPYC 9755, Intel Xeon).", "r²SCAN+rVV10 relaxation of a molecule in our DFT code, with the learned potential PET-MAD choosing the steps (8 atoms): 19 s on 8 vCPUs (AMD EPYC).", "r²SCAN+rVV10 single point of a molecule in our DFT code, with a search for lower electronic states (8 atoms): 21 s on 8 vCPUs (AMD EPYC).", "r²SCAN+rVV10 search for saddles and their ends in our DFT code, with the learned potential PET-MAD choosing the steps (119 atoms): 1,684 s on 16 vCPUs (AMD EPYC).", "search for the lowest product with the learned potential PET-MAD and D3(BJ) (119 atoms): 225 s on 16 vCPUs (Intel Xeon).", "rev-vdW-DF2 single point in our DFT code, with a search for lower electronic states, 2 runs (111 to 119 atoms): 88 to 254 s each on 16 vCPUs (AMD EPYC, AMD EPYC 9755).", "RPBE single point in our DFT code, with a search for lower electronic states, 2 runs (111 to 119 atoms): 73 to 226 s each on 16 vCPUs (AMD EPYC, AMD EPYC 9755).", "HSE06-D3(BJ) single point in our DFT code, with a search for lower electronic states (119 atoms): 26 s on one H100.", "rev-vdW-DF2 single point of a molecule in our DFT code, with a search for lower electronic states (8 atoms): 23 s on 8 vCPUs (Intel Xeon).", "RPBE single point of a molecule in our DFT code, with a search for lower electronic states (8 atoms): 13 s on 8 vCPUs (Intel Xeon).", "HSE06-D3(BJ) single point of a molecule in our DFT code, with a search for lower electronic states (8 atoms): 26 s on 8 vCPUs (Intel Xeon).", "HSE06-D3(BJ) single point in our DFT code, with a search for lower electronic states (111 atoms): 20 s on one H200.", "rev-vdW-DF2 single points on 3 structures in our DFT code, with a search for lower electronic states (119 atoms): 1,216 s on 16 vCPUs (Intel Xeon).", "RPBE single points on 3 structures in our DFT code, with a search for lower electronic states (119 atoms): 1,029 s on 16 vCPUs (AMD EPYC).", "HSE06-D3(BJ) single points on 3 structures in our DFT code, with a search for lower electronic states (119 atoms): 59 s on one H100.", "r²SCAN+rVV10 force constants by finite differences in our DFT code, 4 runs (111 to 119 atoms): 598 to 3,454 s each on 16 vCPUs (AMD EPYC, Intel Xeon).", "r²SCAN+rVV10 force constants by finite differences in our DFT code (8 atoms): 204 s on 8 vCPUs (Intel Xeon)."]}